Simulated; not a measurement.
{"material": "amorphous Al₅₃Si₃₄Y₁₃ oxide", "nominal_atomic_percent": {"Al": 19.85, "O": 62.55, "Si": 12.73, "Y": 4.87}, "how_its_cells_were_made": "The learned potential PET-MAD-S 1.6 cooled 6 melts of about 98 atoms (starting temperature 3700 to 4100 K) at 81 to 90 K/ps, with its pressure corrected to DFT's, to 45% of their starting temperature, and then to 300 K in a few ps. VASP, in r²SCAN+rVV10 without spin, then relaxed each glass's atoms and volume at 0 K. Springs kept the hot anions from pairing. So fast a quench leaves more disorder than a real glass has, and the composition may really crystallise or unmix.", "cell": "Number 1 of 6. One cell's values scatter about the glass's.", "atoms_in_the_cell": {"Al": 19, "O": 60, "Si": 12, "Y": 5}, "structure": {"method": "A learned potential's quench, last relaxed in r²SCAN+rVV10 by our DFT code.", "cubic_cell_side_angstrom": 10.536, "positions_angstrom": {"Al": [[3.42, 5.04, 2.54], [7.51, 6.17, 9.63], [3.32, 3.38, 4.62], [9.4, 3.46, 10.24], [6.96, 9.25, 0.81], [8.48, 2.77, 6.0], [2.2, 6.13, 0.02], [7.82, 5.51, 4.44], [4.16, 10.39, 0.19], [6.72, 3.46, 8.77], [9.1, 3.8, 2.92], [8.82, 6.93, 1.83], [7.25, 0.11, 5.98], [1.25, 7.22, 7.6], [1.57, 4.2, 8.48], [3.65, 9.42, 7.68], [4.12, 3.74, 9.6], [9.73, 0.71, 4.01], [0.85, 10.4, 0.48]], "O": [[2.89, 5.07, 9.35], [5.58, 2.51, 9.88], [1.14, 5.48, 7.38], [7.5, 0.05, 1.75], [4.04, 7.46, 4.72], [0.78, 1.35, 4.54], [5.34, 4.52, 8.62], [1.27, 2.19, 1.46], [3.64, 1.71, 4.61], [8.98, 1.92, 2.8], [8.61, 1.93, 0.12], [1.91, 5.08, 1.39], [8.33, 5.48, 2.73], [5.76, 0.94, 5.84], [9.83, 9.49, 4.3], [2.56, 10.08, 0.88], [7.44, 7.98, 2.0], [0.16, 3.64, 9.19], [7.9, 4.41, 9.74], [10.2, 3.1, 6.23], [5.83, 10.44, 9.98], [5.28, 8.81, 8.08], [8.14, 3.8, 4.56], [9.99, 4.02, 1.29], [5.17, 8.82, 1.18], [10.3, 7.58, 2.44], [9.07, 6.27, 5.39], [5.99, 6.53, 10.49], [6.69, 2.6, 1.81], [3.53, 10.05, 6.1], [10.08, 7.88, 8.07], [3.53, 7.24, 0.0], [0.94, 6.89, 9.71], [7.14, 9.07, 5.21], [2.77, 2.75, 8.79], [4.55, 6.45, 2.27], [2.79, 7.96, 7.95], [1.49, 1.24, 7.12], [1.86, 8.72, 3.57], [4.46, 4.66, 4.14], [7.13, 6.64, 7.99], [9.01, 6.77, 10.52], [0.24, 3.99, 3.49], [8.56, 1.11, 5.35], [1.35, 7.43, 5.76], [2.06, 3.46, 5.81], [7.5, 8.68, 9.76], [0.9, 0.85, 9.61], [3.35, 0.17, 8.89], [2.62, 3.46, 3.01], [4.24, 5.63, 6.51], [10.28, 9.12, 10.52], [4.6, 10.14, 3.71], [4.37, 3.92, 0.96], [7.48, 2.86, 7.37], [4.39, 1.27, 1.29], [6.32, 6.36, 4.78], [2.21, 6.0, 3.84], [0.36, 10.35, 2.26], [7.54, 10.08, 7.62]], "Si": [[10.12, 7.78, 9.73], [2.37, 7.47, 4.5], [0.98, 2.2, 5.92], [6.55, 9.58, 8.79], [4.87, 7.21, 0.89], [1.05, 3.69, 2.03], [5.31, 2.56, 0.97], [4.76, 5.98, 5.09], [7.96, 1.55, 1.53], [2.08, 1.25, 8.64], [4.45, 0.39, 5.12], [0.27, 8.94, 3.14]], "Y": [[5.88, 8.45, 3.59], [2.53, 0.92, 2.72], [0.51, 5.25, 5.3], [4.7, 6.57, 8.37], [8.29, 7.84, 6.66]]}}, "density": {"method": "The volume that VASP's r²SCAN+rVV10 gave after the learned potential's quench.", "known_error": "It was 4% from the measured density (root mean square) in 45 oxide glasses and dense films.", "g_per_cm3": 3.2}, "thermal_conductivity": {"method": "Calculated by the harmonic theory of Allen and Feldman, in r²SCAN+rVV10 without spin, by our plane-wave PAW DFT code. That relaxed the cell's atoms again at its volume, to 0.003 eV/Å, and found its force constants by perturbation theory, at 500 eV and Γ. They were interpolated to 4×4×4 wavevectors, with the long-ranged forces of the Born charges. A mode's diffusivity sums its couplings to the others by the heat flux, and we gave that sum's delta function a Gaussian's standard deviation of 1.5 meV, which is four spacings of the lower half of the modes. The modes have Bose–Einstein statistics, and the structure is frozen at every temperature. Anharmonicity, the long free paths of sound waves, any electrons' heat and a film's interfaces are left out.", "known_error": "It usually reads low, and it failed its check on films. For about 55 bulk oxide glasses at room temperature, it gave a median 0.8 of the measured value, and 0.65 to 1.1 for eight in ten. About a quarter of those were measured as diffusivities, which we multiplied by our own heat capacities. For 19 oxide and nitride films the median was 0.8 too, but that range was 0.5 to 1.6, and it predicted the changes between one laboratory's films no better than assuming none. In–Zn and In–Ga–Zn oxides read 0.45 to 0.75, and no oxide of Hf or Zr could be checked. Other temperatures are nearly unchecked, and the cold values can be much lower still, as Si₃N₄'s was at 100 K.", "at_300_k_w_per_m_k": 1.03, "along_x_y_and_z_at_300_k_w_per_m_k": [1.11, 1.01, 0.968], "by_temperature_w_per_m_k": {"100 K": 0.446, "150 K": 0.664, "200 K": 0.824, "250 K": 0.942, "300 K": 1.03, "400 K": 1.14, "500 K": 1.21, "600 K": 1.25}}, "dielectric_response": {"method": "Perturbation theory in r²SCAN+rVV10 by our DFT code, on a shifted 2×2×2 mesh, with the ions' part from the harmonic modes at Γ. One soft mode can dominate that part in a cell.", "known_error": "These weren't themselves checked against measurements. In 356 oxide cells both constants were a median 2% above those of a method in VASP, whose static constant erred by about 25% against measured oxides. That one was 1.6 to 1.8 times too high for five of nine films with much La or Zr, and only 0.4 to 0.6 of the four highest measured constants, those of Nb₂O₅, SrTa₂O₆, LaLuO₃ and a bismuth borate.", "electronic_dielectric_constant": 2.74, "static_dielectric_constant": 7.58, "mean_born_charges_e": {"Al": 2.77, "O": -1.8, "Si": 3.15, "Y": 3.57}}, "run_times": ["r²SCAN+rVV10 relaxation, perturbation theory with a field and Allen–Feldman sums in our DFT code (96 atoms): 443 s on 16 vCPUs (AMD EPYC)."]}